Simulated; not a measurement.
{"formula": "Ba2Pd(OH)6", "space_group": "P2_1/c", "property": "refractive index and optical absorption", "method": {"name": "r²SCAN by independent particles, moved to HSE06's gap, without excitons, local fields, phonons or spin–orbit coupling", "program": "dft", "known_error": "In our tests on 54 crystals with direct gaps over 1.2 eV, it missed the refractive index measured below the gap by 3% on average, while Abbe numbers were about a quarter too high, and absorption near the edge was often only half the measured."}, "notes": ["If this gap lies between the filled and the empty d levels of Pd, excitations within that shell can absorb light far below it.", "The onsets share the error of HSE06's gap. We have no test on such crystals, and in our tests on nine compounds of Pd, Pt or Ir without moments, none an oxide, fluoride or chloride, HSE06 missed the measured gap by 0.3 eV on average, either way.", "The remaining notes are on the crystal's structure and ground state.", "In our tests on compounds of Rh, Ir, Pd, Pt or Au with oxygen or a halogen, the gap in r²SCAN was typically 30 to 50% narrower than HSE06's, which may itself be too wide."], "caution": "Some of these results are doubtful; see the notes after them.", "structure": {"cell": {"a": 6.047, "b": 6.647, "c": 9.95, "beta": 123.28}, "sites": [["Ba", "4e", 0.2942, 0.072, 0.752], ["Pd", "2a", 0, 0, 0], ["O", "4e", 0.1369, 0.0359, 0.2362], ["O", "4e", 0.1763, 0.7263, 0.0384], ["O", "4e", 0.5082, 0.7381, 0.931], ["H", "4e", 0.2639, 0.5731, 0.7988], ["H", "4e", 0.2714, 0.7288, 0.9836], ["H", "4e", 0.3655, 0.1495, 0.4842]], "relaxed_in": "r²SCAN", "starting_structure": "a guess, made by putting other elements into another crystal's structure, and relaxing or resizing it with learned potentials"}, "values": {"refractive_index_at_long_wavelengths": 1.79, "electronic_permittivity": 3.19, "refractive_index_at_589_nm": 1.81, "refractive_index_at_589_nm_by_polarisation": {"at 10° from a": 1.78, "along b": 1.81, "nearly perpendicular to the ab plane": 1.84}, "birefringence_at_long_wavelengths": 0.049, "birefringence_at_589_nm": 0.055, "abbe_number": 41, "onset_of_direct_absorption_at_1_per_μm_eV": 4.33, "onset_above_band_gap_eV": 0.09, "onset_of_direct_absorption_at_10_per_μm_eV": 5.94, "direct_absorption_at_589_nm_per_μm": 0, "efficiency_of_an_ideal_solar_cell_0.5_μm_thick_by_direct_absorption_percent": 0.0}, "ground_state": {"method": "r²SCAN", "program": "dft", "energy_above_hull_meV_per_atom": 0, "magnetic_order": "none"}, "notes_on_the_results": {"notes": ["Every transition is moved up by 1.61 eV, which makes the least direct gap 4.29 eV, as in HSE06. The band gap in HSE06 is 4.23 eV, and without phonons nothing is absorbed between the two.", "The transition across r²SCAN's least direct gap, at Γ, is forbidden or nearly so: its Kane energy 2|p|²/m is under 0.01 eV. The first transition at that point whose mean Kane energy is 1 eV or more lies 2.78 eV higher.", "The polarisations' onsets lie close together: their spread, from where one reaches 1 per μm to where all do, is 0.03 eV.", "Up to 11 eV, the mean ε₂, smoothed by 0.1 eV, has peaks of 0.39 at 4.5 eV, 5.8 at 7.1 eV and 3.3 at 10.2 eV.", "Spin–orbit coupling, which is left out, narrows the band gap by 0.08 eV, and may move the onsets by as much."]}, "run_times": {"this_property": ["HSE06 single point with band energies (30 atoms, 36 k-points, bands at 7 k-points): 32 s on 16 vCPUs (AMD EPYC).", "r²SCAN single point with independent-particle optics (30 atoms, 60 k-points, 188 bands, k·p interpolation between the k-points): 24 s on 16 vCPUs (AMD EPYC).", "r²SCAN single point with independent-particle optics (30 atoms, 60 k-points, 1 k-point for the optics, 74 empty bands): 11 s on 16 vCPUs (AMD EPYC).", "Together these used 18 vCPU-minutes."]}}